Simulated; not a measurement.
{"formula": "Eu6NpO12", "space_group": "R-3", "property": "band gap", "method": {"name": "HSE06, without phonons or spin–orbit coupling", "program": "dft", "known_error": "We have no test on such magnets, and in our tests on four magnetic dioxides of actinides HSE06 missed the measured gap by 0.3 eV on average."}, "notes": ["The least direct gap is taken within one spin.", "HSE06's band edges were sought on its k-mesh, at points where the ground state's bands lie at or near their edges, and where its own levels pointed to a narrower gap. So a place that symmetry doesn't fix is usually taken from those bands, and is only rough.", "Spin–orbit coupling, which is left out, splits a partly filled f shell, and may change this gap markedly.", "Coordinates of k are in the reciprocal axes of the conventional cell.", "The remaining notes are on the crystal's structure and ground state.", "r²SCAN puts Eu's filled 4f levels too high, which narrows the gap of a compound of divalent Eu or closes it, and its volume can be 5% too small. It also binds trivalent Eu too weakly, by about 0.6 eV for each Eu atom beyond its usual error, in our test against measurement.", "A partly filled 5f shell has several states in r²SCAN, and a calculation can end in one that is up to 0.1 eV per atom above the lowest, with another gap and another ranking of the magnetic orders.", "The ground state's moments on neptunium are the spins alone, without the orbital moments that spin–orbit coupling brings. The real moments on neptunium, and their order, may be quite different, or they may vanish.", "r²SCAN puts the filled 5f levels of neptunium too high and the empty ones too low, so the real gap may be much wider than r²SCAN's, as it was by 1.5 to 2 eV in our tests of three dioxides.", "r²SCAN can choose the wrong magnetic order, or give one to a crystal that really has none."], "caution": "The crystal's structure or ground state is in some doubt; see the notes after the results.", "values": {"band_gap_eV": 3.22, "gap_type": "indirect", "valence_top_at": "near k = (0.12, 0.43, 0.18)", "conduction_bottom_at": "zone-boundary point k = (0, 1, 0.5)", "least_direct_gap_eV": 3.27, "least_direct_gap_at": "near k = (0.12, 0.43, 0.18)", "band_gap_with_spin_orbit_eV": null}, "structure": {"cell": {"a": 10.058, "c": 9.621}, "sites": [["Eu", "18f", 0.0437, 0.2544, 0.6475], ["Np", "3a", 0, 0, 0], ["O", "18f", 0.0319, 0.2242, 0.4003], ["O", "18f", 0.0421, 0.1945, 0.8906]], "relaxed_in": "r²SCAN", "starting_structure": "a guess, made by putting other elements into another crystal's structure, and relaxing or resizing it with learned potentials"}, "ground_state": {"method": "r²SCAN", "program": "dft", "energy_above_hull_meV_per_atom": 0, "band_gap_eV": 0.31, "band_gap_with_spin_orbit_eV": 0.32, "magnetic_order": "ferromagnetic", "kind_of_order_is_decided_in_this_method": false}, "notes_on_the_results": {"notes": ["Both edges belong to the majority spin.", "HSE06 with spin–orbit coupling isn't set up here for magnets. The change that the coupling makes in r²SCAN would leave a gap of 3.23 eV, but what it does to this partly filled shell there needn't hold in HSE06.", "The remaining notes are on the crystal's structure and ground state.", "Its Eu has a moment of about 6 μB, which marks it as trivalent, or nearly so. The real trivalent ion has no moment in its ground state, since its orbital moment, which is left out here, cancels its spin. r²SCAN also puts its one empty majority-spin 4f level at or just above the Fermi level, which closes any real gap or makes it far too narrow.", "The magnetic order is undecided, since the lowest states are too close to rank with confidence."]}, "run_times": {"this_property": ["HSE06 single point with band energies, 2 runs (19 atoms, 28 k-points, bands at 4 k-points, spin-polarised): 3.9 to 4.0 min each on 16 vCPUs (AMD EPYC).", "PBEsol+U single point, 2 runs (19 atoms, 3×3×3 k-mesh, spin-polarised): 38 to 47 s each on 4 vCPUs (AMD EPYC).", "PBEsol+U search for the lowest filling of the orbitals (19 atoms, 3×3×3 k-mesh, spin-polarised, light settings): 10 min on 4 vCPUs (AMD EPYC).", "Together these used 2.9 vCPU-hours."]}}